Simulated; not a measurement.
{"formula": "MnNb2O6", "space_group": "Pbcn", "property": "relaxed structure and ground state", "method": {"name": "r²SCAN+U (U = 1.7 eV on Mn)", "program": "dft", "in_general": "The crystal is relaxed with density functional theory in a plane-wave PAW code, using r²SCAN+U, with spin. That is r²SCAN, a meta-GGA functional, with Dudarev's U of 1.4 eV on Ti, 1 eV on V, 1 eV on Cr, 1.7 eV on Mn, 2.5 eV on Fe, 2.3 eV on Co, 2.4 eV on Ni, 2.7 eV on Mo and 3 eV on W. DFT starts from a learned potential's guess (PET-MAD or PET-OMat) where that lies near the starting structure, and from the starting structure too where the guess goes far. A few collinear magnetic orders are tried wherever a moment survives, and the relaxation keeps the starting symmetry unless such an order, or an order of the orbitals, lowers it. All this is at 0 K, for perfectly ordered crystals, without zero-point energy, spin–orbit coupling or long-range dispersion forces. Each U acts on the metal's d orbitals, made orthogonal to its neighbours' orbitals. Shinagawa et al. fitted the values to oxides' enthalpies and cathodes' voltages (2026, arXiv:2611.35542), and we refitted V's and Fe's to measured enthalpies, since theirs act on other orbitals and are too strong on these. With a U the d electrons can settle in several states, so the DFT code searches for the lowest within the cell. Where its orbitals have less symmetry than the crystal, the atoms are free to follow. Bonding puts some charge into orbitals that are formally empty, most often under 0.4 of an electron for each orbital and spin, but up to about 0.75 in those that point at the anions around trivalent or tetravalent Mn or Ni. So a d shell's printed occupations add up to more than its ion's count, by about 0.3 for a divalent ion in an oxide, 1 for a trivalent one, 2 for a tetravalent one, and 2 to 4.5 where it is formally empty.", "caveats": ["The reference energies of O₂, F₂, Cl₂ and each metal with a U, and most values of U, were fitted to measured formation enthalpies, which may have included this crystal's."]}, "values": {"volume_Å3_per_atom": 11.81, "density_g_per_cm3": 5.26, "formation_energy_eV_per_atom": -2.861, "band_gap_eV": 2.74, "least_direct_gap_eV": 2.77, "magnetic_order": "antiferromagnetic", "net_spin_moment_μB_per_formula_unit": 0.0, "largest_atomic_spin_moment_μB": 4.21}, "structure": {"cell": {"a": 14.459, "b": 5.786, "c": 5.08}, "sites": [["Mn", "4c", 0, 0.1776, 0.25], ["Nb", "8d", 0.1621, 0.3181, 0.7584], ["O", "8d", 0.0817, 0.117, 0.9047], ["O", "8d", 0.0987, 0.4005, 0.4397], ["O", "8d", 0.2444, 0.3723, 0.0866]], "relaxed_in": "r²SCAN+U (U = 1.7 eV on Mn)", "starting_structure": "a measured one from the Crystallography Open Database", "before_relaxation": {"space_group": "Pbcn", "cell": {"a": 14.424, "b": 5.761, "c": 5.084}, "sites": [["Mn", "4c", 0, 0.1903, 0.25], ["Nb", "8d", 0.1616, 0.3206, 0.7478], ["O", "8d", 0.0846, 0.1178, 0.9014], ["O", "8d", 0.0973, 0.3976, 0.4363], ["O", "8d", 0.2445, 0.3752, 0.0819]]}}, "measured": ["Measured at an unlisted temperature: a = 14.424 Å, b = 5.761 Å and c = 5.084 Å (Weitzel, Zeitschrift für Kristallographie 144, 238, 1976; COD 8103682). The relaxed volume is 0.6% larger. In the measured cell, the relaxed fractional coordinates put every atom within 0.08 Å of its measured place."], "notes_on_the_results": {"notes": ["Relaxed MnNb₂O₆: space group Pbcn, 36 atoms in the primitive cell, 11.81 Å³ per atom, 5.26 g/cm³", "Neighbours: Mn has 6 O (2 at 2.14, 2 at 2.15 and 2 at 2.22 Å) [MnO₆ octahedron, angles 80 to 106°]. Nb has 6 O at 1.80 to 2.32 Å [NbO₆ octahedron, uneven bonds, angles 75 to 105°]. O1 has 1 Nb at 1.80 Å and 2 Mn at 2.14 and 2.22 Å. O2 has 2 Nb at 1.92 and 2.08 Å and 1 Mn at 2.15 Å. O3 has 3 Nb (1 at 1.95, 1 at 2.07 and 1 at 2.32 Å, the nearest two 132° apart). The shortest Mn–Mn distance is 3.27 Å, Nb–Nb 3.30 Å and Mn–Nb 3.52 Å.", "Formation energy: −2.861 eV per atom, from Mn's fitted energy, bcc Nb (space group Im-3m) and O₂'s fitted energy.", "Magnetism: antiferromagnetic, with no net moment. Spins are opposed in half of the Mn–Mn pairs at 3.27 Å and in half at 4.51 Å. The spins form (001) layers 2.5 Å apart, two up and two down. The moments within atomic spheres, whose radii are about 0.4 of each atom's shortest bond and so grow with it, are Mn ±4.21 μB.", "This is the lowest state found from 11 collinear starts. On the structure relaxed from parallel spins, rougher runs with fewer k-points give the states these energies in meV per Mn, by the share of Mn–Mn pairs that are opposed: this order (half at 3.27 Å, half at 4.51 Å, none at 5.79 Å and half at 7.71 Å), −1.3; half at 3.27 Å, half at 4.51 Å, all at 5.79 Å and half at 7.71 Å, −1.2; all at 3.27 Å, all at 4.51 Å, none at 5.79 Å and none at 7.71 Å, −0.8; all at 3.27 Å, all at 4.51 Å, none at 5.79 Å and half at 7.71 Å, −0.8; parallel, 0. With the full k-points, and relaxed only where that promised a gain, this state lies 1.3 meV per Mn below parallel spins. This order promised next to none, so its structure is the one to which the parallel start relaxed. The list leaves out further states, from −0.6 up.", "Occupations of the d shells' natural orbitals, out of 1 for each spin, with U = 1.7 eV on Mn: Mn, majority 1.00, 0.99 × 2, 0.97 × 2 and minority 0.09, 0.08, 0.03 × 2, 0.02.", "Band gap (r²SCAN+U): 2.74 eV, indirect. The least direct gap is 2.77 eV. That is in the zone of the magnetic cell, which is twice as large as the crystal's primitive cell and folds its bands."]}, "run_times": {"this_calculation": ["The learned potential PET-OMat, first guess at the structure, which DFT may not use (36 atoms): 9 s on 4 vCPUs (AMD EPYC).", "r²SCAN+U single point, 6 runs (36 atoms, spin-polarised): from 19 s (16 k-points, light settings) to 39 s (24 k-points) on 4 vCPUs, summing to 2.7 min.", "r²SCAN+U single point, 12 runs (spin-polarised): from 8 s (36 atoms, 18 k-points, light settings) to 1.8 min (72 atoms, 8 k-points, light settings) on 16 vCPUs, summing to 7.5 min.", "r²SCAN+U relaxation (36 atoms, 24 k-points, spin-polarised, 6 steps): 15 s on 16 vCPUs (AMD EPYC).", "r²SCAN+U single point with band energies, 3 runs (72 atoms, 48 k-points, spin-polarised): from 1.7 min (bands at 20 k-points) to 6.3 min (bands at 26 k-points) on 16 vCPUs (Intel Xeon), summing to 10 min.", "Together these used 5.0 vCPU-hours."]}}